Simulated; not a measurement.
{"formula": "CaYFe2O6", "space_group": "Pmn2_1", "property": "relaxed structure and formation energy", "method": {"name": "r²SCAN+U (U = 2.5 eV on Fe)", "program": "dft", "known_error": "On oxides and halides with a U in our tests, it missed measured formation enthalpies by 0.03 eV per atom and volumes by 1% on average. Its competing phases and elements may have used any of our builds. Put on one zero, their energies agreed within 0.13 meV per atom in nine of ten, but about one magnetic run in fifty ended in another state."}, "notes": ["A learned potential took the relaxation's first steps, and DFT finished it. No distortion of lower symmetry was looked for, except any that an order of spins or orbitals brings, so the crystal may be unstable against one.", "The hull is built from a list of measured and predicted phases of these elements, in the same method. Most of those were relaxed by a learned potential and then loosely by DFT, which in a few left the potential's cell as it was.", "The energies of the metals with a U, and of O₂, F₂ and Cl₂, each have a shift that is fitted to measured formation enthalpies.", "A label such as O1 counts that element's sites, in the structure's order.", "The formation energy is relative to fcc Ca, hcp Y (ferromagnetic in r²SCAN, unlike the real metal; the moments lower that metal by about 40 meV per Y atom), Fe's fitted energy and O₂'s fitted energy.", "Our list of phases has no other structure of this formula, so none was compared.", "In our tests on oxides, the gap in r²SCAN with a U missed measured ones by 0.5 eV on average, and was about as often too wide as too narrow.", "r²SCAN+U can choose the wrong magnetic order, or give one to a crystal that really has none."], "caution": "Some of these results are doubtful; see the notes after them.", "structure": {"cell": {"a": 7.46, "b": 5.604, "c": 5.297}, "sites": [["Ca", "2a", 0, 0.1918, 0], ["Y", "2a", 0, 0.6742, 0.4674], ["Fe", "4b", 0.2495, 0.2397, 0.4827], ["O", "2a", 0, 0.2733, 0.572], ["O", "2a", 0, 0.7771, 0.8839], ["O", "4b", 0.1983, 0.9361, 0.2888], ["O", "4b", 0.2049, 0.4475, 0.1989]], "relaxed_in": "r²SCAN+U (U = 2.5 eV on Fe)", "before_relaxation": {"source": "a guess, made by putting other elements into another crystal's structure, and relaxing or resizing it with learned potentials", "space_group": "Pmn2_1", "cell": {"a": 7.516, "b": 5.496, "c": 5.264}, "sites": [["Ca", "2a", 0, 0.1942, 0], ["Y", "2a", 0, 0.6829, 0.4723], ["Fe", "4b", 0.2499, 0.245, 0.486], ["O", "2a", 0, 0.2721, 0.5658], ["O", "2a", 0, 0.7711, 0.8911], ["O", "4b", 0.2018, 0.9414, 0.2884], ["O", "4b", 0.2081, 0.4531, 0.199]]}}, "values": {"formation_energy_eV_per_atom": -2.545, "energy_above_hull_meV_per_atom": 5, "band_gap_eV": 0.33, "gap_is_direct": false, "least_direct_gap_eV": 0.63, "density_g_per_cm3": 5.05, "volume_Å3_per_atom": 11.07, "magnetic_order": "antiferromagnetic", "kind_of_order_is_decided_in_this_method": true, "net_moment_μB_per_formula_unit": 0.0, "dimensions_of_bonding": 3, "is_polar": true, "nearest_neighbours_Å": {"Fe–O": 1.93, "Y–O": 2.28, "Ca–O": 2.31}, "neighbours": {"Ca": "8 O at 2.31 to 2.61 Å [1 more O at 3.06 Å]", "Y": "8 O at 2.28 to 2.61 Å [1 more O at 3.14 Å]", "Fe": "6 O at 1.93 to 2.12 Å [FeO₆ octahedron, angles 86 to 95°]", "O1 and O2": "2 Fe at 1.93 to 1.94 Å (148 to 149° apart), 1 Ca at 2.31 to 2.40 Å and 1 Y at 2.28 to 2.31 Å", "O3": "2 Fe at 1.94 and 2.02 Å (145° apart), 1 Y at 2.29 Å and 2 Ca at 2.57 and 2.61 Å", "O4": "2 Fe at 1.93 and 2.12 Å (153° apart), 1 Ca at 2.35 Å and 2 Y at 2.44 and 2.61 Å"}, "shortest_distances_of_other_pairs_Å": {"Ca–Fe": 3.06, "Y–Fe": 3.07, "Ca–Y": 3.67, "Fe–Fe": 3.72}, "lowest_mixture_of_other_formulas": [{"formula": "CaFeO3", "space_group": "Pnma", "share_of_atoms": 0.5, "formation_energy_eV_per_atom": -2.231, "structure_is_from": "the Materials Project"}, {"formula": "YFeO3", "space_group": "Pnma", "share_of_atoms": 0.5, "formation_energy_eV_per_atom": -2.871, "structure_is_from": "the Materials Project"}], "energy_above_that_mixture_meV_per_atom": 5}, "notes_on_the_results": {"notes": ["Through its 8 O, Ca shares faces with 2 Fe, edges with 4 Y and 4 Fe, and corners with 4 Ca, 2 Y and 2 Fe. Through its 8 O, Y shares faces with 2 Fe, edges with 4 Ca and 4 Fe, and corners with 2 Ca, 4 Y and 2 Fe. Through its 6 O, Fe shares faces with 1 Ca and 1 Y, edges with 2 Ca and 2 Y, and corners with 1 Ca, 1 Y and 6 Fe (Fe–O–Fe 145 to 153°).", "The relaxed crystal is itself among the listed phases, one built by analogy with a form of CaHoFe₂O₆.", "A distortion to a lower symmetry strains the crystal by up to 0.8% and shifts atoms by up to 0.07 Å, which is averaged out in the structure that is given. Before that averaging, half of Fe has 6 O at 1.86 to 2.21 Å and half has 6 O at 1.98 to 2.04 Å.", "Occupations of the d shells' natural orbitals, out of 1 for each spin, with U = 2.5 eV on Fe: half of Fe, majority 1.00 × 2, 0.99, 0.98, 0.74 and minority 0.37, 0.28, 0.17, 0.16, 0.13; half of Fe, majority 1.00 × 3, 0.98, 0.96 and minority 0.30, 0.25, 0.12, 0.11, 0.10.", "The electrons with a U may settle in several states, and this is the lowest that a search found in this cell.", "The band gap is indirect, from the zone-boundary point k = (0, 0, 0.5) to the zone-boundary point k = (0.5, 0.5, 0.5). The least direct gap lies at a point near k = (0.5, 0.23, 0.27). Here k is in the reciprocal axes of the conventional cell."]}, "run_times": {"relaxation_and_ground_state": ["The learned potential PET-OMat, first guess at the structure, which DFT may not use (20 atoms): 9 s on 4 vCPUs (AMD EPYC).", "r²SCAN+U single point, 8 runs (20 atoms): from 20 s (24 k-points, spin-polarised, light settings) to 32 s (54 k-points, spin-polarised) on 4 vCPUs (AMD EPYC), summing to 3.5 min.", "r²SCAN+U single point, 27 runs (spin-polarised): from 10 s (20 atoms, 144 k-points, light settings) to 3.5 min (40 atoms, 256 k-points) on 16 vCPUs (AMD EPYC), summing to 24 min.", "r²SCAN+U search for the lowest filling of the orbitals, 3 runs (20 atoms, spin-polarised, light settings): from 24 s to 44 s (both of those: 12 k-points) on 4 vCPUs (AMD EPYC), summing to 99 s.", "r²SCAN+U relaxation, 10 runs (spin-polarised): from 43 s (20 atoms, 200 k-points, 5 steps) to 2.9 min (20 atoms, 200 k-points, 10 steps) on 16 vCPUs (AMD EPYC), summing to 19 min.", "r²SCAN+U single point with band energies, 3 runs (20 atoms, 512 k-points, spin-polarised): from 98 s (bands at 104 k-points) to 3.1 min (bands at 294 k-points) on 16 vCPUs (AMD EPYC), summing to 6.6 min.", "Together these used 13 vCPU-hours."]}}